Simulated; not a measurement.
{"formula": "Ag3PaF8", "space_group": "I4/mmm", "property": "spin–orbit splittings at the band edges", "method": {"name": "r²SCAN with spin–orbit coupling", "program": "dft", "known_error": "In our tests on 11 semiconductors with no atom heavier than tellurium, r²SCAN's split-off energies were typically 5% under the measured ones (in Carrier and Wei, arXiv:cond-mat/0403409), while its gaps are usually too narrow, and its spin splittings have had only one test against measurement (Sakano et al., arXiv:1205.3005)."}, "notes": ["The bands, and so the gap, were made self-consistent with spin–orbit coupling, with no atom moved.", "The crystal has an inversion, which with time reversal keeps every level twofold, so no band's spins are split.", "Coordinates of k are in the reciprocal axes of the conventional cell.", "The remaining notes are on the crystal's structure and ground state.", "Few compounds of Pa have been made, so a missing competing phase is likelier than usual.", "Where empty 5f levels set the gap, that in r²SCAN can be far narrower than a hybrid functional's, and we haven't tested it against measurement.", "With spin–orbit coupling a gap in r²SCAN is usually too narrow, so it needn't be nearer the real one than the gap without."], "values": {"r²SCAN_gap_without_the_coupling_eV": 2.45, "r²SCAN_gap_with_the_coupling_eV": 2.11, "valence_top_at": "Γ", "conduction_bottom_at": "zone-boundary point k = (0.5, 0, 0.5)", "valence_spin_splitting_meV": 0, "valence_spin_splitting_coefficient_α_eV_Å": 0, "conduction_spin_splitting_meV": 0, "conduction_spin_splitting_coefficient_α_eV_Å": 0}, "structure": {"cell": {"a": 5.664, "c": 11.296}, "sites": [["Ag", "2a", 0, 0, 0], ["Ag", "4d", 0, 0.5, 0.25], ["Pa", "2b", 0, 0, 0.5], ["F", "16m", 0.2259, 0.2259, 0.3868]], "relaxed_in": "r²SCAN", "starting_structure": "a guess, made by putting other elements into another crystal's structure, and relaxing or resizing it with learned potentials"}, "ground_state": {"method": "r²SCAN", "program": "dft", "energy_above_hull_meV_per_atom": 2, "magnetic_order": "none"}, "notes_on_the_results": {"notes": ["Without the coupling, neither edge is a threefold level that lies clear of the other bands, so no split-off energy is given."]}, "run_times": {"this_property": ["r²SCAN+SOC single point with band energies (12 atoms, 75 k-points, with a search for the band edges over many further k-points): 10 s on 16 vCPUs (Intel Xeon)."]}}